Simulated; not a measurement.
{"formula": "CaLaZnAl", "space_group": "F-43m", "property": "orbital make-up of the electronic states", "method": {"name": "r²SCAN, with Löwdin's projections of the states", "program": "our DFT code", "known_error": "In our tests on 61 crystals, our DFT code and VASP agreed within 0.05 eV on a centre and 1 point on a share nine times in ten, but another choice of orbitals often changes a share by 10 to 60% of itself, and typically moves a centre by 0.1 eV, or by 0.3 for an early metal's d and 0.7 for a metal's p."}, "notes": ["Our DFT code projects the states on free atoms' orbitals, made orthogonal by Löwdin's method, and our own script averages over energy, so counts and shares are approximate.", "A shell's centre is the mean energy of the middle 80% of its filled states, over all its element's atoms, and its marks are the means around their 10% and 90% points. Its count includes its share of the bonds, so a formally empty shell has one too.", "In our tests against measurement (in arXiv:1505.05245 and arXiv:2007.11150), r²SCAN put the d states of Zn and Cd 1.6 to 3.2 eV too high.", "Energies are from the Fermi level, and states are counted down to −12 eV, or −17 for La 5d, Zn 3d and Al 3p. A shell may have gaps between its marks, so its centre is a mean and needn't be a level. Weight in a distant band can pull a mark far out, and the centre too.", "Densities of states are of both spins, and are converged to about 5%, except beside narrow peaks and in dips. Those at the Fermi level are averaged over about 0.1 eV, so beside a steep edge they take in its tail.", "The rest of the states lies in shells that aren't named, such as most elements' outer s, or in no orbital, as between the atoms. Most metals' empty p shells aren't projected on, so their neighbours' counts and shares take in part of that weight.", "The empty d shell of Ca is projected on for the shares, and not for the counts.", "The d shells of Ca and La are wide enough to take in part of the neighbours' states, so their weight in the filled states and at the Fermi level can be too high.", "The f shell of La is empty in the free atom, so its count is mixed in from other states, and its weight in the filled states and at the Fermi level depends much on the projection."], "values": {"filled_shells": {"La 5d": {"electrons_per_atom": 2.7, "centre_eV": -1.86, "lower_mark_eV": -4.5, "upper_mark_eV": -0.4}, "La 4f": {"electrons_per_atom": 0.2, "centre_eV": -0.85, "lower_mark_eV": -3.1, "upper_mark_eV": -0.2}, "Zn 3d": {"electrons_per_atom": 10.0, "centre_eV": -7.28, "lower_mark_eV": -7.3, "upper_mark_eV": -7.2}, "Al 3p": {"electrons_per_atom": 2.7, "centre_eV": -1.28, "lower_mark_eV": -3.3, "upper_mark_eV": -0.4}}, "states_at_the_fermi_level_per_eV_per_atom": 0.41, "mean_states_per_eV_per_atom_in_ranges_from_the_fermi_level": {"−1.5 to 0 eV": 0.68, "−0.3 to 0 eV": 0.43, "0 to 0.3 eV": 0.56, "0 to 1.5 eV": 0.67}, "shares_at_the_fermi_level_percent": {"La 5d": 38, "Ca 3d": 20, "Al 3p": 19, "La 4f": 6, "the rest": 17}, "states_at_the_fermi_level_per_eV_per_atom_of_its_element": {"Ca 3d": 0.32, "La 5d": 0.62, "La 4f": 0.094, "Zn 3d": 0.006, "Al 3p": 0.3}}, "structure": {"cell": {"a": 7.502}, "sites": [["Ca", "4a", 0, 0, 0], ["La", "4b", 0.5, 0.5, 0.5], ["Zn", "4c", 0.25, 0.25, 0.25], ["Al", "4d", 0.75, 0.75, 0.75]], "relaxed_in": "r²SCAN", "starting_structure": "a calculated one from the Alexandria database"}, "ground_state": {"method": "r²SCAN", "program": "our DFT code", "energy_above_hull_meV_per_atom": 40, "magnetic_order": "none"}, "notes_on_the_results": {"notes": ["Within 1.5 eV of the Fermi level the density of states, per eV and atom and averaged over about 0.1 eV, is highest (1.71) at the upper end of that range. Within 1.5 eV of the Fermi level it is lowest (0.39) at +0.05 eV."]}, "run_times": {"this_property": ["Our DFT code, r²SCAN single point with density of states, 2 runs (4 atoms, 8×8×8 k-mesh, 15×15×15 k-mesh for the density of states): 18 to 19 s each on 4 vCPUs (AMD EPYC).", "Of these, the runs added for the analysis of the shells (methods run: r²SCAN) used 76 vCPU-seconds.", "Of these, the runs added for the analysis of the Fermi level (methods run: r²SCAN) used 72 vCPU-seconds.", "A calculation may also rest on runs that weren't added for it."]}}